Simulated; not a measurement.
{"formula": "NaLi3Si6", "space_group": "Pnma", "property": "relaxed structure and formation energy", "method": {"name": "r²SCAN", "program": "dft", "known_error": "On alloys and other crystals with few anions or none in our tests, it missed measured formation enthalpies by 0.05 eV per atom and volumes by 1.5% on average. Its competing phases and elements may have used one too. Put on one zero, their energies agreed within 0.13 meV per atom in nine of ten, but about one magnetic run in fifty ended in another state."}, "notes": ["A learned potential took the relaxation's first steps, and DFT finished it. No distortion of lower symmetry was looked for, except any that an order of spins or orbitals brings, so the crystal may be unstable against one.", "The hull is built from a list of measured and predicted phases of these elements, in the same method. Most of those were relaxed by a learned potential and then loosely by DFT, which in a few left the potential's cell as it was.", "A label such as Li1 counts that element's sites, in the structure's order.", "The formation energy is relative to bcc Na, bcc Li and diamond Si.", "Our list of phases has no other structure of this formula, so none was compared."], "caution": "Some of these results are doubtful; see the notes after them.", "structure": {"cell": {"a": 17.921, "b": 3.793, "c": 10.296}, "sites": [["Na", "4c", 0.0762, 0.25, 0.2494], ["Li", "4c", 0.028, 0.25, 0.5915], ["Li", "4c", 0.1873, 0.25, 0.9365], ["Li", "4c", 0.4323, 0.25, 0.5145], ["Si", "4c", 0.0547, 0.25, 0.8334], ["Si", "4c", 0.1959, 0.25, 0.4758], ["Si", "4c", 0.2488, 0.25, 0.2576], ["Si", "4c", 0.2944, 0.25, 0.64], ["Si", "4c", 0.3822, 0.25, 0.0039], ["Si", "4c", 0.3829, 0.25, 0.2416]], "relaxed_in": "r²SCAN", "before_relaxation": {"source": "a calculated one from the Materials Project", "space_group": "Pnma", "cell": {"a": 18.006, "b": 3.8, "c": 10.32}, "sites": [["Na", "4c", 0.0755, 0.25, 0.2503], ["Li", "4c", 0.0279, 0.25, 0.5912], ["Li", "4c", 0.1874, 0.25, 0.939], ["Li", "4c", 0.4323, 0.25, 0.5155], ["Si", "4c", 0.0546, 0.25, 0.8342], ["Si", "4c", 0.1965, 0.25, 0.4774], ["Si", "4c", 0.2491, 0.25, 0.2589], ["Si", "4c", 0.2952, 0.25, 0.6415], ["Si", "4c", 0.3821, 0.25, 0.0039], ["Si", "4c", 0.3827, 0.25, 0.2418]]}}, "values": {"formation_energy_eV_per_atom": -0.148, "energy_above_hull_meV_per_atom": 0, "cohesive_energy_eV_per_atom": 3.53, "band_gap_eV": 0.27, "gap_is_direct": false, "least_direct_gap_eV": 0.42, "density_g_per_cm3": 2.02, "volume_Å3_per_atom": 17.5, "magnetic_order": "none", "dimensions_of_bonding": 3, "is_polar": false, "nearest_neighbours_Å": {"Si–Si": 2.37, "Li–Si": 2.54, "Na–Li": 3.08}, "neighbours": {"Na": "4 Li (2 at 3.08 and 2 at 3.13 Å) and 9 Si at 3.09 to 3.47 Å", "Li1": "6 Si at 2.54 to 2.92 Å, 2 Li at 2.86 Å and 2 Na at 3.13 Å [1 more Si at 3.24 Å]", "Li2": "9 Si at 2.60 to 3.03 Å and 2 Li at 2.97 Å [2 more Si at 3.48 to 3.56 Å]", "Li3": "5 Si at 2.67 to 2.95 Å, 4 Li (2 at 2.97 and 2 at 3.09 Å) and 2 Na at 3.08 Å", "Si1": "2 Si at 2.40 Å, 5 Li at 2.54 to 2.69 Å and 2 Na at 3.14 Å", "Si2 and Si3": "4 Si at 2.37 to 2.44 Å, 2 Li at 2.85 to 2.88 Å and 1 Na at 3.09 to 3.17 Å [more Li from 3.24 Å]", "Si4 and Si5": "3 Si at 2.37 to 2.45 Å, 3 Li at 2.65 to 2.84 Å and 2 Na at 3.20 to 3.32 Å", "Si6": "4 Si (2 at 2.40, 1 at 2.41 and 1 at 2.45 Å), 5 Li (2 at 2.92, 1 at 2.95 and 2 at 3.03 Å) and 1 Na at 3.47 Å"}, "shortest_distances_of_other_pairs_Å": {"Na–Na": 3.79}, "lowest_mixture_of_other_formulas": [{"formula": "LiSi", "space_group": "I4_1/a", "share_of_atoms": 0.571, "formation_energy_eV_per_atom": -0.207, "structure_is_from": "the Materials Project"}, {"formula": "Na7LiSi8", "space_group": "Pa-3", "share_of_atoms": 0.229, "formation_energy_eV_per_atom": -0.09, "structure_is_by_analogy": true}, {"formula": "Si", "share_of_atoms": 0.2}], "energy_above_that_mixture_meV_per_atom": -8}, "notes_on_the_results": {"notes": ["With a gap as narrow as this crystal's, r²SCAN can put the wrong valley lowest, as it does in Ge.", "The relaxed crystal is itself among the listed phases, one from the Materials Project, and the Materials Project or the COD lists a sample in its space group.", "No moments survive from a start with parallel spins.", "The band gap is indirect, from Γ to a point near k = (0, 0.37, 0). The least direct gap lies at Γ. Here k is in the reciprocal axes of the conventional cell.", "In r²SCAN, a gap as narrow as this crystal's is often half the real one, or less."]}, "run_times": {"relaxation_and_ground_state": ["The learned potential PET-MAD, first guess at the structure, which DFT may not use (40 atoms): 17 s on 4 vCPUs (AMD EPYC).", "r²SCAN single point, 3 runs (40 atoms): from 12 s (16 k-points, spin-polarised) to 15 s (60 k-points) on 16 vCPUs (AMD EPYC), summing to 39 s.", "r²SCAN single point (40 atoms, 20 k-points, light settings): 18 s on 4 vCPUs (AMD EPYC).", "r²SCAN relaxation (40 atoms, 36 k-points, 5 steps): 18 s on 16 vCPUs (AMD EPYC).", "r²SCAN single point with band energies, 3 runs (40 atoms, 32 k-points): from 14 s (bands at 10 k-points) to 16 s (bands at 11 k-points) on 16 vCPUs (AMD EPYC), summing to 46 s.", "Together these used 30 vCPU-minutes."]}}